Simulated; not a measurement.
{"formula": "BaSrCaFeO6", "space_group": "F-43m", "property": "orbital make-up of the electronic states", "method": {"name": "r²SCAN+U (U = 2.5 eV on Fe), with Löwdin's projections of the states", "program": "our DFT code", "known_error": "In our tests on eleven compounds of Cr to Ni, VASP's U, which acts on other orbitals than our DFT code's, gave the d states 1 to 9 points more of the valence edge, in one made the lowest empty state another band's, and moved the d states' centre up by up to 0.4 eV and the anion's p down by up to 0.6 in the five where those were compared, while another choice of orbitals often changes a share by 10 to 60% of itself."}, "notes": ["Our DFT code projects the states on free atoms' orbitals, made orthogonal by Löwdin's method, and our own script averages over energy, so counts and shares are approximate.", "A shell's centre is the mean energy of the middle 80% of its filled states, over all its element's atoms, and its marks are the means around their 10% and 90% points. Its count includes its share of the bonds, so a formally empty shell has one too.", "What a shell has below the lowest energy that is counted, as in the 2s bands of N, O and F, is left out, so its count can be short.", "Energies are from the Fermi level, and states are counted down to −12 eV, or −17 for Ba 5p. A shell may have gaps between its marks, so its centre is a mean and needn't be a level. Weight in a distant band can pull a mark far out, and the centre too.", "The U lowers the filled states of the shell that it acts on and raises the empty ones, so these figures depend on its size.", "Densities of states are of both spins, and are converged to about 5%, except beside narrow peaks and in dips. Those at the Fermi level are averaged over about 0.1 eV, so beside a steep edge they take in its tail.", "The rest of the states lies in shells that aren't named, such as most elements' outer s, or in no orbital, as between the atoms. Most metals' empty p shells aren't projected on, so their neighbours' counts and shares take in part of that weight.", "The empty d shells of Ba, Sr and Ca are projected on for the shares, and not for the counts.", "The d shells of Ba, Sr and Ca are wide enough to take in part of the neighbours' states, so their weight at the Fermi level can be too high.", "These states are calculated without spin–orbit coupling, which would split Ba 5p.", "The remaining notes are on the crystal's structure and ground state.", "r²SCAN+U can choose the wrong magnetic order, or give one to a crystal that really has none."], "caution": "The crystal's structure or ground state is in some doubt; see the notes after the results.", "values": {"filled_shells": {"Ba 5p": {"electrons_per_atom": 5.9, "centre_eV": -10.42, "lower_mark_eV": -10.6, "upper_mark_eV": -9.4}, "Fe 3d": {"electrons_per_atom": 5.6, "centre_eV": -5.29, "lower_mark_eV": -6.5, "upper_mark_eV": -2.4}, "O 2p": {"electrons_per_atom": 5.1, "centre_eV": -1.97, "lower_mark_eV": -4.2, "upper_mark_eV": -0.5}}, "states_at_the_fermi_level_per_eV_per_atom": 0.39, "mean_states_per_eV_per_atom_in_ranges_from_the_fermi_level": {"−1.5 to 0 eV": 0.98, "−0.3 to 0 eV": 0.41, "0 to 0.3 eV": 0.32, "0 to 1.5 eV": 0.068}, "shares_at_the_fermi_level_percent": {"O 2p": 95, "Sr 4d": 1, "Ba 5d": 1, "the rest": 2}, "states_at_the_fermi_level_per_eV_per_atom_of_its_element": {"Ba 5d": 0.043, "Sr 4d": 0.05, "Ca 3d": 0.014, "Fe 3d": 0.012, "O 2p": 0.61}}, "structure": {"cell": {"a": 8.15}, "sites": [["Ba", "4a", 0, 0, 0], ["Sr", "4b", 0.5, 0.5, 0.5], ["Ca", "4c", 0.25, 0.25, 0.25], ["Fe", "4d", 0.75, 0.75, 0.75], ["O", "24g", 0.5243, 0.25, 0.25]], "relaxed_in": "r²SCAN+U (U = 2.5 eV on Fe)", "starting_structure": "a calculated one from the Materials Project"}, "ground_state": {"method": "r²SCAN+U", "program": "our DFT code", "energy_above_hull_meV_per_atom": 98, "magnetic_order": "ferromagnetic"}, "notes_on_the_results": {"notes": ["Within 1.5 eV of the Fermi level the density of states, per eV and atom and averaged over about 0.1 eV, is highest (1.48) at −1.45 eV. It stays above half of that from −1.63 to −0.43 eV, which reaches beyond those 1.5 eV. Unaveraged, it is under 0.002, as in a gap or a very light band, from about +0.38 to +1.58 eV.", "The remaining notes are on the crystal's structure and ground state.", "The Fe ions lie on a symmetry axis and, by a rough count from the net moment, may have their d level partly filled. Uniform strains that split it led to no clearly lower state, but no run started from a Jahn–Teller distortion that alternates from ion to ion. So r²SCAN+U could have missed a gap that needs such a distortion, or an order of the orbitals or charges.", "The electrons with a U may settle in several states, and this is the lowest that a search found in this cell.", "The crystal comes out as a metal with its U, which suits insulators: a U favours moments, and an order of charges or orbitals that would open a gap can be missed."]}, "run_times": {"this_property": ["Our DFT code, r²SCAN+U single point with density of states, 2 runs (10 atoms, 8×8×8 k-mesh, 14×14×14 k-mesh for the density of states, spin-polarised): 28 s each on 16 vCPUs (AMD EPYC).", "Of these, the runs added for the analysis of the shells (methods run: r²SCAN+U) used 7.5 vCPU-minutes.", "Of these, the runs added for the analysis of the Fermi level (methods run: r²SCAN+U) used 7.5 vCPU-minutes.", "A calculation may also rest on runs that weren't added for it."]}}